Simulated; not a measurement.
{"formula": "La4RuGa3", "space_group": "Pmm2", "property": "Bader charges", "method": {"name": "r²SCAN, with Bader's analysis of the density", "program": "our DFT code", "known_error": "In our tests on over 100 crystals, our DFT code's and VASP's mean charges of an element differed by 0.01 e in the median, and by about 0.3 e at most, in perchlorates, where our DFT code's match a calculation with all the electrons."}, "notes": ["Sites are numbered by element in the order of the structure's list, and are given only where an element's atoms differ by 0.05 e or more.", "A Bader charge is not an oxidation state: in a salt it's usually smaller, and in an alloy it also counts how the atoms share the space.", "Our own script averages the atoms' charges, and gives any maximum of the density on a bond between two like atoms of a non-metal or metalloid to those atoms.", "Electrons between the atoms, as in an electride, count as an atom's unless the density has a maximum there."], "caution": "The crystal's structure or ground state is in some doubt; see the notes after the results.", "values": {"mean_charges_e": {"La": 1.16, "Ru": -1.29, "Ga": -1.12}, "charges_of_unlike_sites_e": {"La1": 1.05, "La2": 1.2, "La3": 1.21, "La4": 1.19, "Ga1": -1.16, "Ga2": -1.11, "Ga3": -1.1}, "mean_basin_volumes_Å3": {"La": 25.8, "Ru": 26.5, "Ga": 27.6}}, "structure": {"cell": {"a": 4.223, "b": 4.589, "c": 10.964}, "sites": [["La", "1a", 0, 0, 0], ["La", "1b", 0, 0.5, 0.4671], ["La", "1c", 0.5, 0, 0.6932], ["La", "1d", 0.5, 0.5, 0.1913], ["Ru", "1a", 0, 0, 0.2215], ["Ga", "1b", 0, 0.5, 0.7643], ["Ga", "1c", 0.5, 0, 0.3864], ["Ga", "1d", 0.5, 0.5, 0.9026]], "relaxed_in": "r²SCAN", "starting_structure": "a calculated one from the Alexandria database"}, "ground_state": {"method": "r²SCAN", "program": "our DFT code", "energy_above_hull_meV_per_atom": 53, "magnetic_order": "ferromagnetic", "kind_of_order_is_decided_in_this_method": false}, "notes_on_the_results": {"notes": ["The remaining notes are on the crystal's structure and ground state.", "The crystal's relaxation moved far from the starting structure.", "The magnetic order is undecided, since a rougher run with opposed spins, which are slight within the atomic spheres, ended near or below parallel spins and wasn't followed up. DFT often gives a metal weak moments that the real one lacks, so this one's may not be real."]}, "run_times": {"this_property": ["Our DFT code, r²SCAN single point with Bader charges (8 atoms, 432 k-points, spin-polarised): 63 s on 16 vCPUs (AMD EPYC)."]}}